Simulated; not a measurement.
{"formula": "BaCu2In", "space_group": "R-3m", "property": "electric field gradients and quadrupole couplings", "method": {"name": "r²SCAN", "program": "dft", "known_error": "In our tests on 74 crystals, 83 quadrupole couplings of various elements lay typically 10% from the measured ones, and within 25% four times in five, though small ones can be far off."}, "notes": ["The gradients are for atoms at rest. Vzz is the tensor's principal value of largest size. A coupling is the size of eQVzz/h, for the isotope's tabulated quadrupole moment Q (Stone, IAEA, INDC(NDS)-0833, 2021).", "Spin–orbit coupling is left out, which can move the gradients at and beside In. In our tests it moved some heavy elements' by next to nothing, and Bi's in Bi₂Se₃ by over half."], "caution": "Some of these results are doubtful; see the notes after them.", "structure": {"cell": {"a": 4.517, "c": 17.081}, "sites": [["Ba", "3a", 0, 0, 0], ["Cu", "6c", 0, 0, 0.186], ["In", "3b", 0, 0, 0.5]], "relaxed_in": "r²SCAN", "starting_structure": "a calculated one from the Alexandria database"}, "values": {"sites": {"Ba": {"Vzz_1e21_V_per_m2": -12.6, "asymmetry": 0.0, "isotope": "137Ba", "quadrupole_coupling_size_MHz": 71.7, "highest_NQR_line_MHz": 35.8}, "Cu": {"Vzz_1e21_V_per_m2": 6.08, "asymmetry": 0.0, "Vzz_axis": "along c", "isotope": "63Cu", "quadrupole_coupling_size_MHz": 32.4, "highest_NQR_line_MHz": 16.2}, "In": {"Vzz_1e21_V_per_m2": 13.0, "asymmetry": 0.0, "isotope": "115In", "quadrupole_coupling_size_MHz": 243, "highest_NQR_line_MHz": 40.5}}}, "ground_state": {"method": "r²SCAN", "program": "dft", "energy_above_hull_meV_per_atom": 86, "magnetic_order": "none"}, "notes_on_the_results": {"notes": ["By Löwdin's projections, Cu's d orbitals hold 9.77 electrons, and dxy + dx²−y² − (dxz + dyz)/2 − dz² is −0.04, with z along the axis of Vzz. These counts move charge from anions to cations, so they compare only between sites with like neighbours, and to about 0.03 electron. A positive imbalance makes Vzz more positive, but uneven p orbitals, which aren't counted, often outweigh it.", "At Ba and In, a coarser mesh of k-points may change the gradient by up to a quarter, or by 0.04 × 10²¹ V/m² where it is small."]}, "run_times": {"this_property": ["r²SCAN single point with electric field gradients, 2 runs (4 atoms): 17 s (5,324 k-points) and 31 s (12,800 k-points) on 16 vCPUs (Intel Xeon).", "r²SCAN single point (4 atoms, 2,560 k-points): 57 s on 4 vCPUs (Intel Xeon).", "Together these used 17 vCPU-minutes."]}}